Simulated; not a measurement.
{"material": "amorphous Si₈₀Al₂₀ oxynitride with 48% N", "nominal_atomic_percent": {"Al": 7.9, "N": 29.04, "O": 31.46, "Si": 31.59}, "how_its_cells_were_made": "The learned potential PET-MAD-S 1.6 cooled 6 melts of about 102 atoms (starting temperature 3800 to 4300 K) at 83 to 94 K/ps, with its pressure corrected to DFT's, to 45% of their starting temperature, and then to 300 K in a few ps. VASP, in r²SCAN+rVV10 without spin, then relaxed each glass's atoms and volume at 0 K. Springs kept the hot anions from pairing. So fast a quench leaves more disorder than a real glass has, and the composition may really crystallise or unmix.", "cell": "Number 1 of 6. One cell's values scatter about the glass's.", "atoms_in_the_cell": {"Al": 8, "N": 30, "O": 33, "Si": 33}, "structure": {"method": "A learned potential's quench, last relaxed in r²SCAN+rVV10 by our DFT code.", "cubic_cell_side_angstrom": 10.722, "positions_angstrom": {"Al": [[5.15, 3.03, 6.21], [8.68, 5.13, 7.96], [10.38, 6.87, 5.83], [4.58, 8.61, 7.38], [5.06, 4.96, 0.52], [3.72, 10.68, 5.92], [0.57, 2.69, 1.09], [10.69, 2.27, 4.12]], "N": [[2.22, 1.92, 1.23], [6.03, 6.8, 4.36], [2.99, 5.66, 3.51], [1.78, 0.04, 9.66], [3.87, 8.68, 5.45], [3.83, 8.06, 2.69], [9.85, 6.9, 10.42], [3.81, 10.21, 7.67], [5.81, 9.33, 3.21], [1.44, 7.26, 6.42], [10.63, 5.88, 4.27], [3.76, 0.27, 3.11], [2.16, 1.73, 7.37], [10.2, 6.25, 7.71], [9.29, 10.33, 9.97], [4.39, 1.57, 9.33], [4.19, 10.07, 0.53], [10.51, 3.78, 10.58], [3.98, 2.92, 3.07], [9.26, 5.7, 1.73], [9.05, 3.34, 7.84], [1.73, 10.0, 1.76], [7.96, 5.19, 4.06], [1.27, 8.17, 4.0], [8.1, 10.41, 1.91], [4.06, 3.71, 7.54], [6.74, 10.66, 10.22], [4.03, 6.47, 0.45], [8.31, 7.93, 3.1], [4.67, 1.44, 5.44]], "O": [[10.69, 1.85, 5.78], [1.75, 10.25, 5.82], [1.53, 6.61, 1.9], [10.38, 8.4, 1.64], [10.27, 1.33, 1.33], [10.45, 3.62, 2.97], [2.04, 6.19, 9.09], [6.33, 2.86, 7.6], [8.47, 4.81, 9.78], [4.21, 7.47, 8.61], [5.22, 4.28, 4.79], [3.61, 4.01, 0.6], [5.73, 4.11, 9.85], [1.38, 4.48, 7.29], [7.78, 10.36, 4.58], [8.27, 2.11, 10.08], [8.45, 8.15, 8.3], [9.02, 1.62, 3.57], [2.32, 8.28, 10.49], [7.83, 8.17, 0.56], [7.68, 2.26, 5.62], [5.11, 1.79, 1.05], [0.28, 8.66, 8.73], [2.67, 3.63, 5.32], [10.36, 10.24, 3.37], [1.37, 1.43, 3.66], [6.38, 1.62, 3.43], [6.25, 8.43, 6.87], [7.3, 5.94, 7.36], [5.82, 4.98, 2.18], [8.55, 7.45, 5.73], [7.92, 0.81, 7.79], [10.63, 0.25, 7.74]], "Si": [[2.48, 9.81, 0.21], [0.62, 9.12, 2.69], [7.76, 6.92, 4.3], [9.48, 0.49, 2.39], [0.16, 10.22, 9.16], [3.05, 0.7, 8.54], [3.22, 7.1, 9.81], [9.73, 5.31, 0.15], [3.73, 2.66, 1.39], [4.75, 1.53, 3.76], [7.87, 2.32, 7.22], [5.01, 3.13, 8.81], [4.41, 9.63, 2.22], [7.49, 9.44, 3.2], [7.62, 1.23, 4.37], [3.56, 4.17, 4.09], [8.05, 0.64, 9.38], [9.09, 7.43, 1.4], [2.52, 3.39, 6.96], [5.17, 0.63, 10.6], [1.37, 6.45, 3.55], [7.98, 9.76, 0.34], [3.21, 6.67, 1.93], [4.89, 8.08, 4.07], [0.89, 0.85, 6.61], [9.54, 5.01, 3.25], [9.2, 3.3, 9.56], [7.5, 7.53, 7.15], [2.09, 8.53, 5.48], [1.27, 6.06, 7.69], [9.86, 7.55, 8.89], [6.23, 5.18, 3.71], [2.22, 0.77, 2.48]]}}, "density": {"method": "The volume that VASP's r²SCAN+rVV10 gave after the learned potential's quench.", "known_error": "It was 4% from the measured density (root mean square) in 45 oxide glasses and dense films.", "g_per_cm3": 2.82}, "thermal_conductivity": {"method": "Calculated by the harmonic theory of Allen and Feldman, in r²SCAN+rVV10 without spin, by our plane-wave PAW DFT code. That relaxed the cell's atoms again at its volume, to 0.003 eV/Å, and found its force constants by perturbation theory, at 500 eV and Γ. They were interpolated to 4×4×4 wavevectors, with the long-ranged forces of the Born charges. A mode's diffusivity sums its couplings to the others by the heat flux, and we gave that sum's delta function a Gaussian's standard deviation of 1.6 meV, which is four spacings of the lower half of the modes. The modes have Bose–Einstein statistics, and the structure is frozen at every temperature. Anharmonicity, the long free paths of sound waves, any electrons' heat and a film's interfaces are left out.", "known_error": "It usually reads low, and it failed its check on films. For about 55 bulk oxide glasses at room temperature, it gave a median 0.8 of the measured value, and 0.65 to 1.1 for eight in ten. About a quarter of those were measured as diffusivities, which we multiplied by our own heat capacities. For 19 oxide and nitride films the median was 0.8 too, but that range was 0.5 to 1.6, and it predicted the changes between one laboratory's films no better than assuming none. In–Zn and In–Ga–Zn oxides read 0.45 to 0.75, and no oxide of Hf or Zr could be checked. Other temperatures are nearly unchecked, and the cold values can be much lower still, as Si₃N₄'s was at 100 K.", "cautions": ["Some of these results are doubtful; see the notes after them."], "at_300_k_w_per_m_k": 1.14, "along_x_y_and_z_at_300_k_w_per_m_k": [1.12, 1.16, 1.14], "by_temperature_w_per_m_k": {"100 K": 0.445, "150 K": 0.696, "200 K": 0.888, "250 K": 1.03, "300 K": 1.14, "400 K": 1.29, "500 K": 1.38, "600 K": 1.44}, "notes_on_the_results": {"cautions": ["In this cell, halving or doubling the Gaussian changes the value at 100 K by 13%."]}}, "dielectric_response": {"method": "Perturbation theory in r²SCAN+rVV10 by our DFT code, on a shifted 2×2×2 mesh, with the ions' part from the harmonic modes at Γ. One soft mode can dominate that part in a cell.", "known_error": "These weren't themselves checked against measurements. In 356 oxide cells both constants were a median 2% above those of a method in VASP, whose static constant erred by about 25% against measured oxides. That one was 1.6 to 1.8 times too high for five of nine films with much La or Zr, and only 0.4 to 0.6 of the four highest measured constants, those of Nb₂O₅, SrTa₂O₆, LaLuO₃ and a bismuth borate.", "electronic_dielectric_constant": 3.16, "static_dielectric_constant": 6.98, "mean_born_charges_e": {"Al": 2.75, "N": -2.22, "O": -1.85, "Si": 3.2}}, "run_times": ["r²SCAN+rVV10 relaxation, perturbation theory with a field and Allen–Feldman sums in our DFT code (104 atoms): 371 s on 16 vCPUs (AMD EPYC)."]}